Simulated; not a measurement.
{"formula": "Zr2S3", "space_group": "R-3", "property": "optical response and colour of a metal", "method": {"name": "r²SCAN", "program": "dft", "known_error": "In our tests on 21 metals, its reflectance near 633 nm missed the measured one by 4 percentage points in the median, but by 19 to 28 in copper, TiN and AuAl₂, and in an earlier test by 38 in VN."}, "notes": ["The spectrum is that of independent particles, without local fields or spin–orbit coupling. The free electrons' damping isn't calculated, but taken as 0.1 eV. The transitions between bands are smeared by 0.1 eV, and their lifetimes, which would smooth peaks and dips, are left out.", "A reflectance is a flat surface's at normal incidence, and the colour is that of its mirror reflection in daylight. They and ε are means over polarisations. The film is free-standing and has that mean ε, and the sunlight is AM1.5G. The sphere is far smaller than the wavelength, and a value for a range is a mean over photon energy. The dip is the lowest clear local minimum from 390 to 750 nm, and its place is only rough.", "The lowest plasmon is taken as the first energy at which ε₁ rises through zero with an ε₂ under 2, or under 5 if that zero is sharp. The strongest peak of energy loss can lie far higher. Over 8 eV ε₁ often grazes zero, so the plasmon can be many eV wide, and another zero could have counted. Its energy hasn't been tested against measurement."], "values": {"unscreened_plasma_energy_of_free_electrons_eV": 2.9, "least_unscreened_plasma_energy_over_polarisations_eV": 1.47, "polarisation_of_plasmon_and_onset": "across c", "lowest_plasmon_eV": 19.76, "interband_onset_eV": null, "reflectance_percent": {"450 nm": 23, "550 nm": 15, "633 nm": 35, "650 nm": 39}, "permittivity_at_633_nm": {"ε1": -0.99, "ε2": 4.6}, "dip_in_reflectance": {"wavelength_nm": 540, "reflectance_percent": 15}, "interband_ε2": {"0.5 eV": 18, "0.75 eV": 20, "1 eV": 19, "1.25 eV": 17, "1.5 eV": 12, "2 eV": 4.0, "3 eV": 5.8, "5 eV": 6.4}, "plasmonic_quality_−ε1/ε2_at_633_nm": 0.22, "colour_CIELAB": {"L*": 51, "a*": 23, "b*": -6, "C*": 23}, "sunlight_absorbed_by_an_opaque_piece_percent": 59, "daylight_through_a_10_nm_film_percent": 71, "width_of_hyperbolic_range_eV": 0.0, "absorption_of_a_small_sphere_in_water_um2_per_um3": {"400 to 700 nm": 18, "700 to 1350 nm": 11}, "mean_interband_ε2_from_800_to_2500_nm": 18}, "structure": {"cell": {"a": 6.273, "c": 18.573}, "sites": [["Zr", "3a", 0, 0, 0], ["Zr", "3b", 0, 0, 0.5], ["Zr", "6c", 0, 0, 0.1685], ["S", "18f", 0.0019, 0.3376, 0.2504]], "relaxed_in": "r²SCAN", "starting_structure": "a guess, made by putting other elements into another crystal's structure, and relaxing or resizing it with learned potentials"}, "ground_state": {"method": "r²SCAN", "program": "dft", "energy_above_hull_meV_per_atom": 46, "magnetic_order": "none"}, "notes_on_the_results": {"notes": ["The free electrons' plasma energy is 2.90 eV (3.4 across c and 1.5 along c). The plasmon is given for light polarised across c, where the crystal conducts best. That polarisation's ε₁ first rises through zero at 2.05 eV, but with an ε₂ of 3.6 that is too damped to count as a plasmon. With such a loss a zero counts only if its width is under a fifth of its energy, and this one's width is 0.54 eV. The lowest zero that is sharp, or has little loss, is the plasmon at 19.76 eV.", "Up to 8 eV, the mean ε₂ of the transitions between bands has local peaks of 20 at 0.8 eV, 6.5 at 3.8 eV and 8.8 at 6.6 eV. For light polarised across c, the ε₂ of the transitions between bands is already over 1 at 0.3 eV, the lowest energy that is looked at, so no onset is given. A clear window, in which it stays under 1 just above the plasmon, is looked for only where the plasmon lies under 5 eV.", "Between 0.5 and 5 eV, a small sphere of it in water absorbs with its most prominent peak at 1.96 eV, where its cross-section for each volume is 35 μm² per μm³ and ε is −1.0 + 4.4i. The sphere's plasmon needs ε₁ near −3.5 and a small ε₂.", "From 0.3 eV, the lowest energy that is looked at, to 1.36 eV, ε₁ is negative for one polarisation and positive for another, and that is the widest of several such stretches. But to count as hyperbolic it has to be larger in size than ε₂ in both, and no such range is 0.05 eV wide. Within that stretch it comes nearest at 0.48 eV, where ε is −29 + 26i across c and 20 + 24i along c.", "The remaining notes are on the crystal's structure and ground state.", "The crystal lies 46 meV per atom above another structure of this formula, one built by analogy with a form of Zr₂Se₃, in space group C2/m."]}, "run_times": {"this_property": ["r²SCAN single point with independent-particle optics (10 atoms, 320 k-points, 81 empty bands): 13 min on 4 vCPUs (AMD EPYC)."]}}